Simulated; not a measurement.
{"film": "amorphous In–Zn oxide (In:Zn = 5:1)", "defect": "an oxygen vacancy", "method": "Plane-wave PAW DFT in VASP 6.6.1, with the potentials In_d, Ga_d_GW, Zn, O and H, at 450 eV, in a periodic amorphous cell of about 72 metal atoms, made self-consistent at the one k-point (¼, ¼, ¼). Each run begins with a rough one in PBEsol, which in a charged cell gives a BRMIX warning, as it starts from neutral atoms. Every run is a single point at a structure that r²SCAN relaxed in our DFT code, in a cell that a learned potential had quenched. A defect's structure is a minimum from a search about one site. It needn't be the lowest there, nor its charge the stable one. The cell has one defect for about 100 O, and a uniform background cancels any charge. Its O are matched to the perfect film's by the least movement, which also names any vacant site, and a distance from the defect is from the nearest of that site and its H. r²SCAN and LAK are meta-GGAs, and HSE06 is a screened hybrid. A quadrupole coupling, as NMR sees it, is C_Q = eQV_zz/h, where V_zz is the largest principal value in size of the electric field gradient at the nucleus, with the atoms at rest and no spin. η is that tensor's asymmetry, from 0 to 1, and near 1 the sign of C_Q means little. Q is 2.85783 for ²H, −25.58 for ¹⁷O, 772 for ¹¹⁵In, 107 for ⁷¹Ga and 122 for ⁶⁷Zn, in mb (Pyykkö, Mol. Phys. 116, 1328, 2018), the last good to 8%. The cores are frozen, so their polarisation is left out. The atoms described are any H, any hydroxyl's O, the nearest metal to any H on metal and, where electrons are trapped, the nearby metal or pair of metals whose spheres gain most s electrons in r²SCAN. Beside an H, those must also match the metals that hold the electrons in our DFT code. If that leaves no O or no metal, the most changed one is added, which is that within 4 Å whose 1s level the defect moves most, up or down. In, Ga and Zn count as bonded to O within 2.65, 2.35 and 2.5 Å, and to H within 2.45, 2.2 and 2.25, and H to O within 1.3.", "film's_making": "The film is modelled by 7 cubic, periodic and stoichiometric cells of 174 atoms, with no surface and no hydrogen of their own. A learned potential cooled each from a melt, at 30 K/ps from 1,900 to 700 K, at no pressure. Most compositions were cooled more slowly, but those like this one then tend to crystallise. 1 more of this film's cells was dropped for beginning to crystallise. r²SCAN relaxed the cells to zero pressure, though a cube keeps a shear stress of about 1 GPa, and aged them: it put a vacancy (neutral, and +2) or a proton at each O, or a hydride beside each metal atom, relaxed, undid that and relaxed again, and kept any form that was over 0.04 eV lower with no O–O or metal–metal bond. A wider search can still find lower ones. A sputtered or ALD film isn't made so, and its structure may differ.", "known_errors": "Against PySCF's r²SCAN with all electrons in 11 small molecules, the gradients at In, Ga and Zn were on average 10 to 12% too small with the usual potentials, and 2 to 4% with semicore ones, which free the next s and p shells. With either they were about 4% too small at O, and 3% too large at H. In four cells of amorphous InGaZnO₄, semicore potentials raised In's by 10%, Ga's by 9% and Zn's by 4%. No value here is corrected for that. In five defects' cells with the usual potentials, a cutoff of 600 eV or four k-points moved an element's in r²SCAN by under 1% on average. No larger cell was tried, and no second code has repeated a film.", "lab_check": "Against seven measured couplings of Zn, Ga and O in crystalline oxides and hydroxides, r²SCAN's median miss was 20%, which misses our bar of 15%, LAK's 20% and HSE06's 18%. r²SCAN's were 20 to 26% too small at three Ga, 43% at the one Zn, and up to 17% too large at three O. With semicore potentials, which we tried afterwards, its median miss was 18%. We found none at In or H, or in a film.", "series": "Quadrupole couplings: oxygen vacancies in amorphous In–Zn oxide (In:Zn = 5:1)", "cell": {"name": "cell 2, site 81", "atoms_with_no_defect": "In60 Zn12 O102", "side_Å": 13.31, "film's_density_g/cm³": 6.63}, "charge": "0", "metals_about_the_vacant_site_in_the_perfect_film": "In4", "atoms_within_4_Å_of_the_defect_or_described_below,_by_their_numbers_in_this_cell,_xyz_in_Å": "the vacant site: 0.00 0.00 0.00; O 152: 1.64 -0.93 0.44; In 57: -0.08 -0.92 1.80; In 17: -0.59 1.56 -1.31; In 30: 0.69 -1.83 -1.26; In 45: 1.55 1.67 0.76; O 131: -1.60 -1.81 0.45; O 119: 0.48 -0.08 -2.48; O 134: 1.10 0.61 2.69; O 96: -2.30 0.39 -2.07; O 110: -1.62 0.19 2.68; O 151: -2.19 2.48 -0.13; O 144: 2.33 2.13 -1.20; In 47: -3.18 -1.14 -0.71; O 140: -0.95 -2.41 -2.55; In 40: -2.97 1.61 1.69; O 98: -0.32 -2.79 2.75; O 92: 1.01 -3.84 -0.47; In 2: -1.30 -0.60 -3.73", "about_this_form": ["In r²SCAN this form's highest filled level lies over the conduction edge or within 0.3 eV of it, so in a larger cell the band may take its electrons.", "The perfect film here is a lower form of the cell, to which the search for this defect led."], "nuclei": [{"nucleus": "¹⁷O of atom 152", "is": "the most changed O within 4 Å", "neighbours_(and_how_many_O_each_metal_has)": "In at 2.15 Å (5 O), In at 2.19 Å (5 O), In at 2.23 Å (5 O), In at 2.62 Å (5 O)", "from_the_defect_Å": 1.94, "in_the_perfect_film": "In at 2.07 Å (5 O), In at 2.10 Å (6 O), In at 2.20 Å (6 O)", "moved_from_there_Å": 1.05, "in_the_perfect_film_in_r²SCAN": {"C_Q_MHz": 3.96, "η": 0.84}, "C_Q_MHz": {"r²SCAN": -4.12, "LAK": -4.01, "HSE06": -4.4}, "η": {"r²SCAN": 0.79, "LAK": 0.79, "HSE06": 0.8}}, {"nucleus": "¹¹⁵In of atom 17", "is": "a metal with a share of the trapped electrons", "neighbours": "O at 2.08, 2.20, 2.21 and 2.28 Å; nearest metal Zn at 2.98 Å", "from_the_defect_Å": 2.12, "in_the_perfect_film": "O at 2.08, 2.16, 2.18, 2.23, 2.29 and 2.39 Å; nearest metal Zn at 2.92 Å", "moved_from_there_Å": 0.13, "s_electrons_gained_in_r²SCAN": 0.11, "in_the_perfect_film_in_r²SCAN": {"C_Q_MHz": -174, "η": 0.82}, "C_Q_MHz": {"r²SCAN": -144, "LAK": -157, "HSE06": -159}, "η": {"r²SCAN": 0.54, "LAK": 0.54, "HSE06": 0.57}}, {"nucleus": "¹¹⁵In of atom 45", "is": "a metal with a share of the trapped electrons", "neighbours": "O at 2.11, 2.16, 2.25, 2.34 and 2.62 Å; nearest metal In at 2.98 Å", "from_the_defect_Å": 2.4, "in_the_perfect_film": "O at 2.07, 2.08, 2.12, 2.15 and 2.19 Å; nearest metal In at 3.05 Å", "moved_from_there_Å": 0.88, "s_electrons_gained_in_r²SCAN": 0.06, "in_the_perfect_film_in_r²SCAN": {"C_Q_MHz": -139, "η": 0.69}, "C_Q_MHz": {"r²SCAN": 291, "LAK": 298, "HSE06": 311}, "η": {"r²SCAN": 0.36, "LAK": 0.43, "HSE06": 0.38}}], "other_atoms_within_4_Å": {"columns": "the atom (and its neighbours), its distance from the defect in Å, C_Q in MHz in the perfect film in r²SCAN, the same here in r²SCAN, LAK and HSE06, and η here in r²SCAN", "rows": ["In 57 (5 O) 2.03 -99 235 230 245 0.19", "In 30 (5 O, was 6 O) 2.33 167 208 208 221 0.33", "O 131 (In3) 2.46 5.01 5.10 4.80 5.36 0.63", "O 119 (In3Zn) 2.52 -2.50 2.13 2.03 2.11 0.40", "O 134 (In3Zn) 2.97 1.83 -2.64 -2.49 -2.58 0.84", "O 96 (In4) 3.12 1.89 1.01 0.95 1.18 1.00", "O 110 (In3Zn) 3.14 -1.57 2.13 1.95 2.28 0.51", "O 151 (In4) 3.32 3.33 2.92 2.67 3.02 0.35", "O 144 (In2Zn, was In3Zn) 3.38 5.79 4.07 3.66 4.19 0.36", "In 47 (4 O) 3.46 319 293 290 311 0.66", "O 140 (In3Zn) 3.64 -2.14 -2.34 -2.25 -2.42 0.12", "In 40 (6 O) 3.77 106 -110 -109 -118 0.71", "O 98 (In4) 3.93 4.04 2.78 2.57 2.91 0.36", "O 92 (In4) 3.99 -0.52 -0.98 -0.99 -0.98 0.76", "In 2 (6 O) 3.99 -117 -141 -139 -149 0.76"]}, "run_times": ["r²SCAN ground state, with core levels and field gradients, in VASP, 2 runs (173 to 174 atoms): 683 to 698 s each on 16 vCPUs (AMD EPYC).", "LAK ground state, with core levels and field gradients, in VASP (173 atoms): 761 s on 16 vCPUs (Intel Xeon).", "HSE06 ground state, with core levels and field gradients, in VASP (173 atoms): 2,757 s on 16 vCPUs (AMD EPYC)."]}